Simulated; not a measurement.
{"formula": "La4Ag3Au2", "space_group": "P-3m1", "property": "optical response and colour of a metal", "method": {"name": "r²SCAN", "program": "dft", "known_error": "In our tests on 21 metals, its reflectance near 633 nm missed the measured one by 4 percentage points in the median, but by 19 to 28 in copper, TiN and AuAl₂, and in an earlier test by 38 in VN."}, "notes": ["The spectrum is that of independent particles, without local fields or spin–orbit coupling. The free electrons' damping isn't calculated, but taken as 0.1 eV. The transitions between bands are smeared by 0.1 eV, and their lifetimes, which would smooth peaks and dips, are left out.", "A reflectance is a flat surface's at normal incidence, and the colour is that of its mirror reflection in daylight. They and ε are means over polarisations. The film is free-standing and has that mean ε, and the sunlight is AM1.5G. The sphere is far smaller than the wavelength, and a value for a range is a mean over photon energy.", "r²SCAN puts the filled d bands of Ag and Au too high, so any transitions from them begin too low, in a true metal by some tenths of an eV. r²SCAN misplaces the f levels of La, so the transitions from or to them are unreliable.", "The lowest plasmon is taken as the first energy at which ε₁ rises through zero with an ε₂ under 2, or under 5 if that zero is sharp. The strongest peak of energy loss can lie far higher. Over 8 eV ε₁ often grazes zero, so the plasmon can be many eV wide, and another zero could have counted. Its energy hasn't been tested against measurement."], "values": {"unscreened_plasma_energy_of_free_electrons_eV": 3.23, "least_unscreened_plasma_energy_over_polarisations_eV": 2.69, "polarisation_of_plasmon_and_onset": "across c", "lowest_plasmon_eV": 10.76, "interband_onset_eV": null, "reflectance_percent": {"450 nm": 50, "550 nm": 57, "633 nm": 66, "650 nm": 65}, "permittivity_at_633_nm": {"ε1": -11, "ε2": 16}, "interband_ε2": {"0.5 eV": 82, "0.75 eV": 54, "1 eV": 36, "1.25 eV": 24, "1.5 eV": 21, "2 eV": 14, "3 eV": 7.1, "5 eV": 6.5}, "plasmonic_quality_−ε1/ε2_at_633_nm": 0.67, "colour_CIELAB": {"L*": 81, "a*": 4, "b*": 9, "C*": 9}, "sunlight_absorbed_by_an_opaque_piece_percent": 38, "daylight_through_a_10_nm_film_percent": 35, "width_of_hyperbolic_range_eV": 0.0, "absorption_of_a_small_sphere_in_water_um2_per_um3": {"400 to 700 nm": 27, "700 to 1350 nm": 5.7}, "mean_interband_ε2_from_800_to_2500_nm": 40}, "structure": {"cell": {"a": 5.157, "c": 10.103}, "sites": [["La", "2c", 0, 0, 0.3453], ["La", "2d", "1/3", "2/3", 0.1244], ["Ag", "1a", 0, 0, 0], ["Ag", "2d", "1/3", "2/3", 0.5089], ["Au", "2d", "1/3", "2/3", 0.8115]], "relaxed_in": "r²SCAN", "starting_structure": "a calculated one from the Alexandria database"}, "ground_state": {"method": "r²SCAN", "program": "dft", "energy_above_hull_meV_per_atom": 69, "magnetic_order": "none"}, "notes_on_the_results": {"notes": ["The free electrons' plasma energy is 3.23 eV (3.5 across c and 2.7 along c). The plasmon is given for light polarised across c, where the crystal conducts best. That polarisation's ε₁ first rises through zero at 3.36 eV, but with an ε₂ of 4.6 that is too damped to count as a plasmon. With such a loss a zero counts only if its width is under a fifth of its energy, and this one's width is 1.25 eV. The lowest zero that is sharp, or has little loss, is the plasmon at 10.76 eV.", "Up to 8 eV, the mean ε₂ of the transitions between bands has a local peak of 7.0 at 4.4 eV. For light polarised across c, the ε₂ of the transitions between bands is already over 1 at 0.3 eV, the lowest energy that is looked at, so no onset is given. A clear window, in which it stays under 1 just above the plasmon, is looked for only where the plasmon lies under 5 eV.", "At 633 nm, depending on the polarisation, it reflects 65% across c and 67% along c, a contrast of 2 points.", "Between 0.5 and 5 eV, a small sphere of it in water absorbs with its most prominent peak at 3.24 eV, where its cross-section for each volume is 53 μm² per μm³ and ε is −0.92 + 4.8i for the polarisation that absorbs most. The sphere's plasmon needs ε₁ near −3.5 and a small ε₂.", "From 3.36 eV to 5.55 eV, ε₁ is negative for one polarisation and positive for another, and that is the widest of several such stretches. But to count as hyperbolic it has to be larger in size than ε₂ in both, and no such range is 0.05 eV wide. Within that stretch it comes nearest at 3.53 eV, where ε is 1.3 + 4.6i across c and −1.5 + 5.4i along c."]}, "run_times": {"this_property": ["r²SCAN single point with independent-particle optics (9 atoms, 375 k-points, 184 bands, k·p interpolation between the k-points): 2.0 min on 4 vCPUs (AMD EPYC)."]}}